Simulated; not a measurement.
{"formula": "K4CoP2S8", "space_group": "P-1", "property": "Bader charges", "method": {"name": "r²SCAN+rVV10, with Bader's analysis of the density", "program": "our DFT code", "known_error": "In our tests on over 100 crystals, our DFT code's and VASP's mean charges of an element differed by 0.01 e in the median, and by about 0.3 e at most, in perchlorates, where our DFT code's match a calculation with all the electrons."}, "notes": ["Sites are numbered by element in the order of the structure's list, and are given only where an element's atoms differ by 0.05 e or more.", "A Bader charge is not an oxidation state: in a salt it's usually smaller, and in an alloy it also counts how the atoms share the space.", "Our own script averages the atoms' charges, and gives any maximum of the density on a bond between two like atoms of a non-metal or metalloid to those atoms.", "The remaining notes are on the crystal's structure and ground state.", "Without a U, the gap in r²SCAN+rVV10 of a compound with moments on an open d shell can be several times too narrow.", "r²SCAN+rVV10 can choose the wrong magnetic order, or give one to a crystal that really has none."], "caution": "The crystal's structure or ground state is in some doubt; see the notes after the results.", "structure": {"cell": {"a": 6.371, "b": 6.788, "c": 8.902, "alpha": 87.28, "beta": 79.76, "gamma": 83.49}, "sites": [["K", "2i", 0.2604, 0.7737, 0.5104], ["K", "2i", 0.2973, 0.3306, 0.138], ["Co", "1a", 0, 0, 0], ["P", "2i", 0.1654, 0.2673, 0.7376], ["S", "2i", 0.1424, 0.8083, 0.1776], ["S", "2i", 0.2188, 0.5288, 0.8134], ["S", "2i", 0.2371, 0.2537, 0.5074], ["S", "2i", 0.3169, 0.0346, 0.854]], "relaxed_in": "r²SCAN+rVV10", "starting_structure": "a calculated one from the Open Quantum Materials Database"}, "values": {"mean_charges_e": {"K": 0.83, "Co": 0.72, "P": 1.58, "S": -0.9}, "charges_of_unlike_sites_e": {"S1": -0.8, "S2": -0.96, "S3": -1.04, "S4": -0.8}, "mean_basin_volumes_Å3": {"K": 21.4, "Co": 13.9, "P": 10.5, "S": 32.0}}, "ground_state": {"method": "r²SCAN+rVV10", "program": "our DFT code", "energy_above_hull_meV_per_atom": 34, "magnetic_order": "antiferromagnetic", "kind_of_order_is_decided_in_this_method": false}, "notes_on_the_results": {"notes": ["The remaining notes are on the crystal's structure and ground state.", "The magnetic order is undecided, since the lowest states are too close to rank with confidence.", "The gap depends on the order: in r²SCAN+rVV10 and on the same k-points, another state, with a net moment of 1.0 μB per formula unit, has a gap that is 0.11 eV narrower."]}, "run_times": {"this_property": ["Our DFT code, r²SCAN+rVV10 single point with Bader charges (30 atoms, 60 k-points, spin-polarised): 3.5 min on 16 vCPUs (Intel Xeon)."]}}